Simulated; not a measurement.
{"formula": "Tl5SbS4Cl2", "space_group": "Amm2", "property": "Mössbauer parameters", "of": {"nucleus": "121Sb"}, "method": {"name": "r²SCAN+rVV10", "program": "dft", "known_error": "In our tests its isomer shifts missed 16 measured ones by 0.5 mm/s on average, and its quadrupole couplings missed 83 measured ones of various elements, three of them Sb's, by 10% in the median."}, "notes": ["The parameters are for atoms at rest. Velocities are for the γ ray of 37.13 keV. The coupling is eQVzz, for the ground level's tabulated quadrupole moment Q of −543 mb (Stone, IAEA, INDC(NDS)-0833, 2021).", "The isomer shift is against InSb, from the density at the nucleus by a straight line that is fitted to the measured shifts of 16 sites. In our tests that line put InSb itself at +0.47 mm/s, and not at zero. How well it ranks similar crystals hasn't been tested.", "Spin–orbit coupling is left out, which can move the gradients at and beside Tl and Sb. In our tests it moved some heavy elements' by next to nothing, and Bi's in Bi₂Se₃ by over half.", "The remaining notes are on the crystal's structure and ground state.", "Without spin–orbit coupling, the gap in r²SCAN+rVV10 of a halide of Tl or Pb is typically about 10% too narrow."], "caution": "The crystal's structure or ground state is in some doubt; see the notes after the results.", "values": {"sites": {"Sb": {"isomer_shift_mm_per_s": 2.4, "quadrupole_coupling_mm_per_s": 1.1, "Vzz_1e21_V_per_m2": -2.51, "asymmetry": 0.36, "Vzz_axis": "along b"}}}, "structure": {"cell": {"a": 9.85, "b": 9.74, "c": 7.547}, "sites": [["Tl", "2a", 0, 0, 0], ["Tl", "8f", 0.2532, 0.1851, 0.4156], ["Sb", "2b", 0.5, 0, 0.8638], ["S", "4c", 0.2996, 0, 0.0333], ["S", "4e", 0.5, 0.1999, 0.6927], ["Cl", "4d", 0, 0.1993, 0.6959]], "relaxed_in": "r²SCAN+rVV10", "starting_structure": "a calculated one from the Alexandria database"}, "ground_state": {"method": "r²SCAN+rVV10", "program": "dft", "energy_above_hull_meV_per_atom": 43, "magnetic_order": "none"}, "notes_on_the_results": {"notes": ["By Löwdin's projections, Sb's valence shell holds 1.34 s and 2.47 p electrons, of which the p orbital along the axis of Vzz holds 0.82 electrons, and the two across it 0.83 each on average. These counts move charge from anions to cations, so they compare only between sites with like neighbours, and to about 0.03 electron. In our tests an imbalance of under 0.2 electron followed the gradient poorly. In a few test crystals an s electron was worth about −19 mm/s of shift, and a p electron +1.", "The remaining notes are on the crystal's structure and ground state.", "The crystal's relaxation moved far from the starting structure."]}, "run_times": {"this_property": ["r²SCAN+rVV10 single point with electric field gradients (12 atoms, 108 k-points): 61 s on 4 vCPUs (Intel Xeon).", "r²SCAN+rVV10 single point (12 atoms, 108 k-points): 56 s on 4 vCPUs (Intel Xeon).", "Together these used 7.8 vCPU-minutes."]}}